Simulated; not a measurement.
{"formula": "Rb2PtI2Cl4", "space_group": "I4/mmm", "property": "spin–orbit splittings at the band edges", "method": {"name": "r²SCAN with spin–orbit coupling", "program": "dft", "known_error": "In our tests on 11 semiconductors with no atom heavier than tellurium, r²SCAN's split-off energies were typically 5% under the measured ones (in Carrier and Wei, arXiv:cond-mat/0403409), while its gaps are usually too narrow, and its spin splittings have had only one test against measurement (Sakano et al., arXiv:1205.3005)."}, "notes": ["The bands, and so the gap, were made self-consistent with spin–orbit coupling, with no atom moved.", "The crystal has an inversion, which with time reversal keeps every level twofold, so no band's spins are split.", "Coordinates of k are in the reciprocal axes of the conventional cell.", "The remaining notes are on the crystal's structure and ground state.", "With spin–orbit coupling a gap in r²SCAN+rVV10 is usually too narrow, so it needn't be nearer the real one than the gap without."], "caution": "The crystal's structure or ground state is in some doubt; see the notes after the results.", "values": {"r²SCAN_gap_without_the_coupling_eV": 0.87, "r²SCAN_gap_with_the_coupling_eV": 0.68, "valence_top_at": "Γ", "conduction_bottom_at": "zone-boundary point k = (0, 0, 1)", "valence_spin_splitting_meV": 0, "valence_spin_splitting_coefficient_α_eV_Å": 0, "conduction_spin_splitting_meV": 0, "conduction_spin_splitting_coefficient_α_eV_Å": 0}, "structure": {"cell": {"a": 7.638, "c": 9.462}, "sites": [["Rb", "4d", 0, 0.5, 0.25], ["Pt", "2a", 0, 0, 0], ["I", "4e", 0, 0, 0.2831], ["Cl", "8h", 0.2163, 0.2163, 0]], "relaxed_in": "r²SCAN+rVV10", "starting_structure": "a calculated one, made by putting other elements into a structure from the Materials Project or the Crystallography Open Database and relaxing it with the learned potential PET-OMat"}, "ground_state": {"method": "r²SCAN+rVV10", "program": "dft", "energy_above_hull_meV_per_atom": 20, "magnetic_order": "none"}, "notes_on_the_results": {"notes": ["Without the coupling, neither edge is a threefold level that lies clear of the other bands, so no split-off energy is given.", "The remaining notes are on the crystal's structure and ground state.", "In our tests on compounds of Rh, Ir, Pd, Pt or Au with oxygen or a halogen, so narrow a gap in r²SCAN+rVV10 was typically 45 to 65% narrower than HSE06's, which may itself be too wide."]}, "run_times": {"this_property": ["r²SCAN single point, 2 runs (9 atoms): 5 s (45 k-points) and 6 s (144 k-points) on 4 vCPUs (AMD EPYC).", "r²SCAN single point with band energies, 2 runs (9 atoms, 5×5×5 k-mesh): 6 s (bands at 11 k-points) and 17 s (bands at 61 k-points) on 4 vCPUs (AMD EPYC).", "r²SCAN+SOC single point with band energies (9 atoms, 75 k-points, with a search for the band edges over many further k-points): 30 s on 16 vCPUs (Intel Xeon).", "Together these used 10 vCPU-minutes."]}}